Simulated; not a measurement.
{"series": "P on Al's site in AlSb, at each charge, as a scatterer of heat", "what_changes": "the charge", "about": "These values are gathered from the members' own records, and the series may have further members that aren't given here. A pair of members is compared in the methods that have both. The methods disagree on it if two put it in opposite orders, each by more than any stated margin, and it's otherwise too close to tell if one is within that margin. Signs are counted likewise. A percentage is null where the mean size is within the margin. Agreement between methods doesn't show that they're right.", "quantities": [{"quantity": "the thermal resistivity that 1e20 defects per cm³ add at 300 K, in m K/kW", "methods_and_checks": ["Each value is from VASP's force constants in that method, our T-matrix for one defect, and phono3py's Boltzmann equation, with our own sum over the three lowest branches. HSE06 and PBEsol take part of their force constants from r²SCAN, so the three aren't independent. Scattering by free carriers is left out, and for dopants that give them the measured added resistivity is typically four times r²SCAN's. For other impurities r²SCAN's is typically off by a factor of 1.6, either way. Both missed our pass mark of 1.5. Defects nearly always lower the conductivity, so the tally of signs says little here."], "members": [{"member": "a charge of +1", "r²SCAN": 24.2, "PBEsol": 20.5}, {"member": "a charge of 0", "r²SCAN": 35.8}]}, {"quantity": "the fall in the conductivity, as a mean over directions, at 300 K with 1e20 defects per cm³, in per cent", "methods_and_checks": ["Each value is from VASP's force constants in that method, our T-matrix for one defect, and phono3py's Boltzmann equation, with our own sum over the three lowest branches. HSE06 and PBEsol take part of their force constants from r²SCAN, so the three aren't independent. Scattering by free carriers is left out, and for dopants that give them the measured added resistivity is typically four times r²SCAN's. For other impurities r²SCAN's is typically off by a factor of 1.6, either way. Both missed our pass mark of 1.5. Defects nearly always lower the conductivity, so the tally of signs says little here."], "members": [{"member": "a charge of +1", "r²SCAN": 60.2, "PBEsol": 45.5}, {"member": "a charge of 0", "r²SCAN": 69.1}]}, {"quantity": "the guest's mean stiffness against being moved alone, as a change in per cent from that of the atom that it replaces", "methods_and_checks": ["Each value is from VASP's force constants in that method, our T-matrix for one defect, and phono3py's Boltzmann equation, with our own sum over the three lowest branches. HSE06 and PBEsol take part of their force constants from r²SCAN, so the three aren't independent. Scattering by free carriers is left out, and for dopants that give them the measured added resistivity is typically four times r²SCAN's. For other impurities r²SCAN's is typically off by a factor of 1.6, either way. Both missed our pass mark of 1.5."], "members": [{"member": "a charge of +1", "r²SCAN": -15.0, "PBEsol": -9.0}, {"member": "a charge of 0", "r²SCAN": -22.0}]}]}